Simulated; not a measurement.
{"formula": "Yb2GeS4", "space_group": "P2_1/m", "property": "relaxed structure and formation energy", "method": {"name": "r²SCAN", "program": "our DFT code", "known_error": "On compounds other than oxides and halides in our tests, it missed measured formation enthalpies by 0.06 eV per atom and volumes by 1.6% on average."}, "notes": ["A learned potential took the relaxation's first steps, and DFT finished it. No distortion of lower symmetry was looked for, except any that an order of spins or orbitals brings, so the crystal may be unstable against one.", "The hull is built from a list of measured and predicted phases of these elements, in the same method. Most of those were relaxed by a learned potential and then loosely by DFT, which in a few left the potential's cell as it was.", "A label such as Yb1 counts that element's sites, in the structure's order.", "The formation energy is relative to fcc Yb, diamond Ge and orthorhombic S₈.", "A real form can lie above another if it is made at high pressure or temperature. DFT can also misrank two forms, as r²SCAN puts rutile above anatase, and hcp Co above bcc.", "r²SCAN binds trivalent Yb too weakly, by about 0.6 eV for each Yb atom beyond its usual error, and divalent YbCl₂ by 0.4, in our tests against measurement."], "caution": "Some of these results are doubtful; see the notes after them.", "values": {"formation_energy_eV_per_atom": -1.487, "energy_above_hull_meV_per_atom": 112, "cohesive_energy_eV_per_atom": 4.31, "band_gap_eV": 0.1, "gap_is_direct": false, "least_direct_gap_eV": 0.11, "density_g_per_cm3": 5.81, "volume_Å3_per_atom": 22.34, "magnetic_order": "none", "formation_energy_with_spin_orbit_eV_per_atom": -1.466, "band_gap_with_spin_orbit_eV": 0.0, "states_at_fermi_level_with_spin_orbit_per_eV_per_atom": null, "dimensions_of_bonding": 3, "is_polar": false, "nearest_neighbours_Å": {"Ge–S": 2.21, "Yb–S": 2.78}, "neighbours": {"Yb1": "8 S (6 at 2.82 to 2.92 and 2 at 3.57 Å) and 2 Ge at 3.30 and 3.49 Å [1 more S at 4.08 Å]", "Yb2": "8 S (6 at 2.78 to 2.93 and 2 at 3.53 Å) and 1 Ge at 3.54 Å [1 more S at 4.20 Å]", "Ge": "4 S (2 at 2.21 and 2 at 2.23 Å) [GeS₄ tetrahedron, angles 97 to 116°]", "S1": "1 Ge at 2.21 Å and 4 Yb (1 at 2.78, 1 at 2.82 and 2 at 3.53 Å)", "S2": "1 Ge at 2.21 Å and 4 Yb (1 at 2.81, 1 at 2.84 and 2 at 3.57 Å)", "S3": "1 Ge at 2.23 Å and 4 Yb at 2.86 to 2.93 Å"}, "shortest_distances_of_other_pairs_Å": {"Yb–Yb": 3.79}, "lowest_mixture_of_other_formulas": [{"formula": "Yb8S11", "space_group": "Cmcm", "share_of_atoms": 0.679, "formation_energy_eV_per_atom": -2.197, "structure_is_by_analogy": true}, {"formula": "GeS2", "space_group": "P2_1/c", "share_of_atoms": 0.268, "formation_energy_eV_per_atom": -0.402, "structure_is_from": "the Materials Project"}, {"formula": "Ge", "share_of_atoms": 0.054}], "energy_above_that_mixture_meV_per_atom": 112}, "structure": {"cell": {"a": 6.497, "b": 6.621, "c": 7.613, "beta": 107.28}, "sites": [["Yb", "2e", 0.2215, 0.25, 0.0563], ["Yb", "2e", 0.2389, 0.25, 0.5584], ["Ge", "2e", 0.7528, 0.25, 0.1905], ["S", "2e", 0.5626, 0.25, 0.3871], ["S", "2e", 0.5646, 0.25, 0.897], ["S", "4f", 0.0088, 0.0023, 0.7487]], "relaxed_in": "r²SCAN", "before_relaxation": {"source": "a calculated one from the Materials Project", "space_group": "P2_1/m", "cell": {"a": 6.493, "b": 6.661, "c": 7.678, "beta": 107.58}, "sites": [["Yb", "2e", 0.2201, 0.25, 0.053], ["Yb", "2e", 0.2424, 0.25, 0.5622], ["Ge", "2e", 0.7602, 0.25, 0.1946], ["S", "2e", 0.563, 0.25, 0.383], ["S", "2e", 0.5698, 0.25, 0.9032], ["S", "4f", 0.0021, 0.0022, 0.744]]}}, "notes_on_the_results": {"notes": ["The values with spin–orbit coupling rest on a further run, with no atom moved. All the others leave it out. In our tests on six compounds, our DFT code and VASP differed by 0.01 eV per atom on average in the coupling's effect on the formation energy. The states vary steeply with energy near the Fermi level, so their average can be far from the density at that level itself.", "With a gap as narrow as this crystal's, r²SCAN can put the wrong valley lowest, as it does in Ge.", "Through its 8 S, Yb1 shares faces with 2 Yb, edges with 6 Yb and 4 Ge, and corners with 6 Yb. Through its 8 S, Yb2 shares faces with 2 Yb, edges with 6 Yb and 3 Ge, and corners with 6 Yb and 2 Ge. Through its 4 S, Ge shares edges with 7 Yb, and corners with 2 Yb.", "Another structure of this formula, one built by analogy with a form of Ca₂GeS₄, in space group Pnma, lies 103 meV per atom below the crystal. That structure has a formation energy of −1.589 eV per atom and 24.6 Å³ per atom, and is listed with 28 atoms in its primitive cell. On its own mesh of k-points, that structure's gap is zero in r²SCAN (a full calculation may find another magnetic order, and a gap that differs by about 1 eV).", "The relaxed crystal is itself among the listed phases, one from the Materials Project, and the Materials Project or the COD lists a sample in its space group.", "No moments survive from a start with parallel spins.", "The band gap is indirect, from Γ to the zone-boundary point k = (0.5, 0, 0). The least direct gap lies at the zone-boundary point k = (0.5, 0, 0). r²SCAN puts ytterbium's filled 4f states too high, so the real gap may be much wider than r²SCAN's. Here k is in the reciprocal axes of the conventional cell.", "With spin–orbit coupling it has no gap, as the valence and conduction bands touch."]}, "run_times": {"relaxation_and_ground_state": ["Our DFT code, r²SCAN single point, 3 runs (14 atoms): from 32 s (120 k-points, light settings) to 70 s (30 k-points, spin-polarised) on 4 vCPUs (AMD EPYC), summing to 2.3 min.", "Our DFT code, r²SCAN single point, 3 runs (14 atoms): from 19 s (192 k-points) to 4.2 min (120 k-points, spin-polarised, light settings) on 16 vCPUs (AMD EPYC), summing to 4.9 min.", "Our DFT code, r²SCAN relaxation (14 atoms, 60 k-points, 8 steps): 53 s on 16 vCPUs (AMD EPYC).", "Our DFT code, r²SCAN single point with band energies (14 atoms, 72 k-points, bands at 132 k-points): 24 s on 16 vCPUs (AMD EPYC).", "Our DFT code, r²SCAN single point with band energies, 2 runs (14 atoms, 72 k-points): 35 s (bands at 11 k-points) and 45 s (bands at 22 k-points) on 4 vCPUs (AMD EPYC).", "Our DFT code, r²SCAN+SOC single point with band energies (14 atoms, 40 k-points, bands at 12 k-points): 2.0 min on 16 vCPUs (AMD EPYC).", "Our DFT code, r²SCAN+SOC single point with density of states (14 atoms, 60 k-points, 480-point k-mesh for the density of states): 3.8 min on 16 vCPUs (AMD EPYC).", "Together these used 3.4 vCPU-hours."]}}